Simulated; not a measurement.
{"formula": "Cs2NaLi2I5", "space_group": "C2/m", "property": "band gap", "method": {"name": "HSE06, without phonons or spin–orbit coupling, but for the values that name the coupling", "program": "dft"}, "notes": ["The change that spin–orbit coupling makes to the gap is from HSE06 made self-consistent with it."], "structure": {"cell": {"a": 16.602, "b": 4.737, "c": 11.039, "beta": 116.12}, "sites": [["Cs", "4i", 0.185, 0, 0.7231], ["Na", "2a", 0, 0, 0], ["Li", "4i", 0.4487, 0, 0.7031], ["I", "2d", 0, 0.5, 0.5], ["I", "4i", 0.1438, 0, 0.3174], ["I", "4i", 0.3929, 0, 0.0653]], "relaxed_in": "r²SCAN+rVV10", "starting_structure": "a calculated one, made by putting other elements into a structure from the Materials Project or the Crystallography Open Database and relaxing it with the learned potential PET-OMat"}, "values": {"band_gap_eV": 4.99, "gap_type": "direct", "valence_top_at": "Γ", "conduction_bottom_at": "Γ", "least_direct_gap_eV": 4.99, "band_gap_with_spin_orbit_eV": 4.68, "least_direct_gap_with_spin_orbit_eV": 4.68}, "ground_state": {"method": "r²SCAN+rVV10", "program": "dft", "energy_above_hull_meV_per_atom": 0, "band_gap_eV": 4.59, "band_gap_with_spin_orbit_eV": 4.31, "magnetic_order": "none"}, "notes_on_the_results": {"on_the_method": {"known_error": "In our tests on ten ionic halides to which it gave 4 to 6 eV, HSE06 was 1.1 to 2.6 eV narrower than the measured band gap."}}, "run_times": {"this_property": ["HSE06 single point with band energies (10 atoms, 16 k-points, bands at 3 k-points): 12 s on 16 vCPUs (AMD EPYC).", "HSE06 single point (10 atoms, 16 k-points): 15 s on 16 vCPUs (AMD EPYC).", "HSE06+SOC single point (10 atoms, 16 k-points): 48 s on 16 vCPUs (AMD EPYC).", "Together these used 20 vCPU-minutes."]}}